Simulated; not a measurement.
{"formula": "AgAl2Te3Br", "space_group": "Cm", "property": "spin–orbit splittings at the band edges", "method": {"name": "r²SCAN with spin–orbit coupling", "program": "dft", "known_error": "In our tests on 11 semiconductors with no atom heavier than tellurium, r²SCAN's split-off energies were typically 5% under the measured ones (in Carrier and Wei, arXiv:cond-mat/0403409), while its gaps are usually too narrow, and its spin splittings have had only one test against measurement (Sakano et al., arXiv:1205.3005)."}, "notes": ["The bands, and so the gap, were made self-consistent with spin–orbit coupling, with no atom moved.", "Coordinates of k are in the reciprocal axes of the conventional cell.", "The remaining notes are on the crystal's structure and ground state.", "r²SCAN+rVV10 puts Cu's and Ag's filled d levels too high, so such a compound's gap is typically 0.6 to 1.1 eV too narrow, and can close."], "structure": {"cell": {"a": 13.928, "b": 4.198, "c": 7.785, "beta": 100.01}, "sites": [["Ag", "2a", 0, 0, 0], ["Al", "2a", 0.2434, 0, 0.7239], ["Al", "2a", 0.4888, 0, 0.4761], ["Te", "2a", 0.4329, 0, 0.779], ["Te", "2a", 0.6824, 0, 0.5236], ["Te", "2a", 0.9216, 0, 0.294], ["Br", "2a", 0.2007, 0, 0.9993]], "relaxed_in": "r²SCAN+rVV10", "starting_structure": "a calculated one, made by putting other elements into a structure from the Materials Project or the Crystallography Open Database and relaxing it with the learned potential PET-OMat"}, "values": {"r²SCAN_gap_without_the_coupling_eV": 1.72, "r²SCAN_gap_with_the_coupling_eV": 1.66, "valence_top_at": "near k = (0.96, 0.01, 0)", "conduction_bottom_at": "near k = (0.04, 0, 0)", "valence_spin_splitting_meV": 26, "valence_spin_splitting_coefficient_α_eV_Å": 0.62, "conduction_spin_splitting_meV": 10, "conduction_spin_splitting_coefficient_α_eV_Å": 0.32}, "ground_state": {"method": "r²SCAN+rVV10", "program": "dft", "energy_above_hull_meV_per_atom": 43, "magnetic_order": "none"}, "notes_on_the_results": {"notes": ["Without the coupling, neither edge is a threefold level that lies clear of the other bands, so no split-off energy is given.", "Spins at the valence edge: the band's two branches lie 26 meV apart. The edge lies 0.028 Å⁻¹ from the zone-boundary point k = (1, 0, 0), where time reversal makes them meet, and 5.8 meV higher than the band there. Near that point they part by 2αk, with a linear coefficient α of 0.62 eV Å along [0 1 0] and next to nothing across it. The edge's offset is partly in a direction with less splitting, and parts the levels only as 0.021 Å⁻¹ would at the largest α. The spins keep mostly to one axis, roughly along [2 0 −1]. Their component along it makes up 99% of their squared length, with each direction of k weighted by its splitting squared. Rashba's pattern makes up 55% of the spins' squared length, with the same weights.", "Spins at the conduction edge: the band's two branches lie 10 meV apart. The edge lies 0.019 Å⁻¹ from Γ, where time reversal makes them meet, and 2.4 meV lower than the band there. Near Γ they part by 2αk, with a linear coefficient α of 0.32 eV Å along [0 1 0], 0.27 roughly along [3 0 1], and next to nothing at right angles to both. The spins circle round the point at right angles to k, in Rashba's pattern. Their component along any one axis makes up at most 57% of their squared length, with each direction of k weighted by its splitting squared. Rashba's pattern makes up 96% of the spins' squared length, with the same weights."]}, "run_times": {"this_property": ["r²SCAN single point, 2 runs (7 atoms): 9 s (48 k-points) and 25 s (200 k-points) on 4 vCPUs (Intel Xeon).", "r²SCAN single point with band energies, 3 runs (7 atoms, 48 k-points): from 14 s (bands at 11 k-points) to 33 s (bands at 97 k-points) on 4 vCPUs (Intel Xeon), summing to 64 s.", "r²SCAN+SOC single point with band energies (7 atoms, 48 k-points, with a search for the band edges over many further k-points): 32 s on 16 vCPUs (Intel Xeon).", "Together these used 15 vCPU-minutes."]}}